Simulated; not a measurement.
{"formula": "Ti4Mo2In3C3", "space_group": "C2/c", "property": "orbital make-up of the electronic states", "method": {"name": "r²SCAN, with Löwdin's projections of the states", "program": "our DFT code", "known_error": "In our tests on 61 crystals, our DFT code and VASP agreed within 0.05 eV on a centre and 1 point on a share nine times in ten, but another choice of orbitals often changes a share by 10 to 60% of itself, and typically moves a centre by 0.1 eV, or by 0.3 for an early metal's d and 0.7 for a metal's p."}, "notes": ["Our DFT code projects the states on free atoms' orbitals, made orthogonal by Löwdin's method, and our own script averages over energy, so counts and shares are approximate.", "A shell's centre is the mean energy of the middle 80% of its filled states, over all its element's atoms, and its marks are the means around their 10% and 90% points. Its count includes its share of the bonds, so a formally empty shell has one too.", "Energies are from the Fermi level, and states are counted down to −17 eV. A shell may have gaps between its marks, so its centre is a mean and needn't be a level. Weight in a distant band can pull a mark far out, and the centre too.", "Densities of states are of both spins, and are converged to about 5%, except beside narrow peaks and in dips. Those at the Fermi level are averaged over about 0.1 eV, so beside a steep edge they take in its tail.", "The rest of the states lies in shells that aren't named, such as most elements' outer s, or in no orbital, as between the atoms. Most metals' empty p shells aren't projected on, so their neighbours' counts and shares take in part of that weight.", "These states are calculated without spin–orbit coupling, which would split In 5p."], "values": {"filled_shells": {"Ti 3d": {"electrons_per_atom": 2.8, "centre_eV": -2.56, "lower_mark_eV": -6.7, "upper_mark_eV": -0.5}, "Mo 4d": {"electrons_per_atom": 5.1, "centre_eV": -3.22, "lower_mark_eV": null, "upper_mark_eV": -0.7}, "In 5s": {"electrons_per_atom": 1.1, "centre_eV": -5.93, "lower_mark_eV": -9.0, "upper_mark_eV": -2.4}, "In 5p": {"electrons_per_atom": 2.3, "centre_eV": -3.36, "lower_mark_eV": null, "upper_mark_eV": -1.3}, "C 2p": {"electrons_per_atom": 3.3, "centre_eV": -4.43, "lower_mark_eV": -5.8, "upper_mark_eV": -2.8}}, "states_at_the_fermi_level_per_eV_per_atom": 0.4, "mean_states_per_eV_per_atom_in_ranges_from_the_fermi_level": {"−1.5 to 0 eV": 0.4, "−0.3 to 0 eV": 0.29, "0 to 0.3 eV": 0.52, "0 to 1.5 eV": 0.67}, "shares_at_the_fermi_level_percent": {"Ti 3d": 55, "Mo 4d": 30, "In 5p": 8, "C 2p": 3, "In 5s": 1, "the rest": 3}, "states_at_the_fermi_level_per_eV_per_atom_of_its_element": {"Ti 3d": 0.66, "Mo 4d": 0.73, "In 5s": 0.012, "In 5p": 0.13, "C 2p": 0.054}}, "structure": {"cell": {"a": 9.298, "b": 5.387, "c": 14.42, "beta": 102.36}, "sites": [["Ti", "8f", 0.11, 0.0806, 0.0822], ["Ti", "8f", 0.2216, 0.0856, 0.4178], ["Mo", "8f", 0.0605, 0.4143, 0.9228], ["In", "4e", 0, 0.908, 0.25], ["In", "8f", 0.1626, 0.4207, 0.2494], ["C", "4c", 0.25, 0.25, 0], ["C", "8f", 0.0842, 0.2474, 0.5]], "relaxed_in": "r²SCAN", "starting_structure": "a calculated one from the Open Quantum Materials Database"}, "ground_state": {"method": "r²SCAN", "program": "our DFT code", "energy_above_hull_meV_per_atom": 31, "magnetic_order": "none"}, "notes_on_the_results": {"notes": ["Part of Mo 4d lies far down, among the s bands, which pull its lower mark down to −7.3 eV, so that isn't given as a value.", "Part of In 5p lies far down, among the s bands, which pull its lower mark down to −7.7 eV, so that isn't given as a value.", "Within 1.5 eV of the Fermi level the density of states, per eV and atom and averaged over about 0.1 eV, is highest (0.92) at +1.10 eV. Within 1.5 eV of the Fermi level it is lowest (0.27) at −0.20 eV."]}, "run_times": {"this_property": ["Our DFT code, r²SCAN single point with density of states (24 atoms, 192 k-points, 980-point k-mesh for the density of states): 1.7 min on 16 vCPUs (AMD EPYC)."]}}